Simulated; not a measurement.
{"material": "Ge/Si₀.₄₀₆₂₅Ge₀.₅Sn₀.₀₉₃₇₅ on Ge(001)", "family": "junctions of silicon, germanium and tin", "design": {"substrate": "Ge", "face": "001", "first": "Ge", "second": "Si0.40625Ge0.5Sn0.09375"}, "junction": "Ge/Si₀.₄₀₆₂₅Ge₀.₅Sn₀.₀₉₃₇₅ on Ge(001)", "substrate": "Ge", "face": "001", "method": "VASP 6.6.1, with our DFT code for larger cells. Each layer is strained to the substrate's lattice and relaxed in r²SCAN+rVV10. Its band edges are HSE06's, plus the shift that spin–orbit coupling gives the valence edge in r²SCAN. A superlattice of the two, relaxed in r²SCAN, lines them up. An alloy's conduction edge is the centre of its lowest unfolded valley. An alloy's valence edge comes from the centre of its cell's three top levels, split again by the standard three-band formula, with its parents' calculated splitting under this strain and the cell's own strength of spin–orbit coupling. For the second layer, our DFT code then relaxed the small cell and several random ones of 256 atoms in r²SCAN+rVV10, under the same strain, and calculated their levels in HSE06. The random cells' mean edges take the place of the small cell's. They are lined up with that cell by the mean potential at their atoms. The two programs' energies are matched at the small cell's highest filled and lowest empty levels, and our DFT code's unfolded weights are scaled to match VASP's in the small cell. The superlattice, the spin–orbit shift and the structures that are shown are the small cell's. In each random cell, the top levels that the strain leaves within 0.1 eV of the highest are averaged and split again, and a valley's centre leaves out levels over 1 eV above its median.", "check_against_measurements": {"summary": "Against 19 measured junctions on (001), the barrier for holes missed by 0.10 eV on average, which passed narrowly. Most were measured by only one laboratory each, 17 have pure silicon as one side, and only three differ in tin, by up to 10%. The four barriers for electrons all join silicon to alloys with at most 35% germanium, so those in germanium-rich or tin alloys are unchecked, as are junctions of germanium with its tin alloys, the (110) face and the gaps.", "properties": {"barrier for holes": {"bar": "met", "least_change_taken_as_resolved": "0.2 eV"}, "barrier for electrons": {"bar": "missed, with only four measured junctions against the six needed, though those were 0.05 eV off on average", "least_change_taken_as_resolved": "0.2 eV"}}}, "limits": "The atoms are at rest and the interfaces abrupt. Each layer is taken as coherent and uniform, whether or not it could be grown so. This method's gaps are mostly too small, by up to about 0.3 eV in cubic III–V compounds, 0.5 in cubic II–VI ones and 0.9 in ZnO, so it can close a narrow gap that is really open. The random cells' standard errors are only from the scatter between them, and their edges aren't known to have converged with their size. A widely spread valley's centre is only a rough stand-in for a band edge, since real states lie below it. It depends a little on how the two programs' energies are matched, and on how far up its levels are counted. Alloys of very unlike anions can have partly localised states above their valence edge. The check against measurements was made without the larger cells, so it doesn't test that step.", "definition": "A barrier is the step in energy that a carrier meets in passing from the first layer into the second, as the mean of the superlattice's two interfaces. For electrons it is the second layer's conduction edge less the first's, and for holes the first layer's valence edge less the second's.", "barriers_eV": {"HSE06": {"electrons": -0.058, "holes": 0.194}, "HSE06 with spin–orbit coupling": {"electrons": -0.058, "holes": 0.205}}, "alignment_as_calculated": "of type II, with electrons in the second layer and holes in the first, whose edges lie 0.66 eV apart, though its smaller barrier is near enough to zero for the method's error to change the type", "first_layer": {"material": "Ge", "cell": "four atoms", "unstrained_a_by_Vegards_law_A": 5.65, "mean_strain_in_plane_percent": 0.0, "strain_along_growth_axis_percent": 0.0, "mean_tensile_stress_in_plane_GPa": -0.0, "mean_bond_lengths_A": {"Ge–Ge": 2.447}, "band_gap_eV": {"HSE06": 0.812, "HSE06 with spin–orbit coupling": 0.716}, "HSE06_valleys_above_conduction_edge_eV": {"L": [-0.0, -0.0, 0.0, 0.0], "Γ": [0.09], "Δ": [0.24, 0.24, 0.24], "X": [0.44, 0.44, 0.44]}, "r2SCAN_splitting_of_top_two_valence_bands_eV": 0.0, "structure_before_relaxing": {"cell_A": [[3.995, 0.0, 0.0], [0.0, 3.995, 0.0], [0.0, 0.0, 5.65]], "symbols": ["Ge", "Ge", "Ge", "Ge"], "positions_A": [[0.0, 0.0, 0.706], [1.998, 0.0, 2.119], [1.998, 1.998, 3.531], [0.0, 1.998, 4.944]]}, "structure_after_relaxing": {"cell_A": [[3.995, 0.0, 0.0], [0.0, 3.995, 0.0], [0.0, 0.0, 5.65]], "symbols": ["Ge", "Ge", "Ge", "Ge"], "positions_A": [[0.0, 0.0, 0.706], [1.998, 0.0, 2.119], [1.998, 1.998, 3.531], [0.0, 1.998, 4.944]]}}, "second_layer": {"material": "Si0.40625Ge0.5Sn0.09375", "cell": "one special quasirandom structure of 32 atoms, and 4 random cells of 256 for its edges", "unstrained_a_by_Vegards_law_A": 5.644, "mean_strain_in_plane_percent": 0.11, "strain_along_growth_axis_percent": -0.23, "mean_tensile_stress_in_plane_GPa": 0.3, "mean_bond_lengths_A": {"Ge–Ge": 2.453, "Ge–Sn": 2.565, "Si–Ge": 2.415, "Si–Si": 2.386, "Si–Sn": 2.539, "Sn–Sn": 2.697}, "band_gap_eV": {"HSE06": 0.947, "HSE06 with spin–orbit coupling": 0.863}, "standard_errors_of_the_random_cells_mean_eV": {"valence_edge": 0.005, "conduction_edge": 0.002, "gap": 0.006}, "HSE06_valleys_above_conduction_edge_eV": {"Δ": [0.03, 0.03, 0.0], "X": [0.15, 0.15, 0.13], "L": [0.2, 0.2, 0.2, 0.2], "Γ": [0.86]}, "splitting_of_top_two_valence_bands_from_its_parents_under_this_strain_eV": 0.009, "small_cells_own_highest_level_above_the_valence_edge_eV": 0.072, "structure_before_relaxing": {"cell_A": [[7.99, 0.0, 0.0], [0.0, 7.99, 0.0], [0.0, 0.0, 11.277]], "symbols": ["Si", "Ge", "Ge", "Ge", "Si", "Ge", "Si", "Si", "Sn", "Si", "Ge", "Si", "Si", "Si", "Si", "Ge", "Ge", "Ge", "Ge", "Si", "Ge", "Ge", "Si", "Ge", "Ge", "Sn", "Ge", "Ge", "Ge", "Si", "Si", "Sn"], "positions_A": [[0.0, 0.0, 0.705], [1.998, 0.0, 2.114], [1.998, 1.998, 3.524], [0.0, 1.998, 4.934], [0.0, 0.0, 6.343], [1.998, 0.0, 7.753], [1.998, 1.998, 9.162], [0.0, 1.998, 10.572], [0.0, 3.995, 0.705], [1.998, 3.995, 2.114], [1.998, 5.993, 3.524], [0.0, 5.993, 4.934], [0.0, 3.995, 6.343], [1.998, 3.995, 7.753], [1.998, 5.993, 9.162], [0.0, 5.993, 10.572], [3.995, 0.0, 0.705], [5.993, 0.0, 2.114], [5.993, 1.998, 3.524], [3.995, 1.998, 4.934], [3.995, 0.0, 6.343], [5.993, 0.0, 7.753], [5.993, 1.998, 9.162], [3.995, 1.998, 10.572], [3.995, 3.995, 0.705], [5.993, 3.995, 2.114], [5.993, 5.993, 3.524], [3.995, 5.993, 4.934], [3.995, 3.995, 6.343], [5.993, 3.995, 7.753], [5.993, 5.993, 9.162], [3.995, 5.993, 10.572]]}, "structure_after_relaxing": {"cell_A": [[7.99, 0.0, 0.0], [0.0, 7.99, 0.0], [0.0, 0.0, 11.263]], "symbols": ["Si", "Ge", "Ge", "Ge", "Si", "Ge", "Si", "Si", "Sn", "Si", "Ge", "Si", "Si", "Si", "Si", "Ge", "Ge", "Ge", "Ge", "Si", "Ge", "Ge", "Si", "Ge", "Ge", "Sn", "Ge", "Ge", "Ge", "Si", "Si", "Sn"], "positions_A": [[0.005, 0.037, 0.641], [1.954, 0.022, 2.106], [2.014, 2.006, 3.578], [0.024, 1.99, 5.016], [0.022, -0.012, 6.332], [1.965, 0.015, 7.717], [1.962, 1.985, 9.096], [0.009, 1.883, 10.428], [0.101, 3.972, 0.6], [2.047, 3.974, 2.21], [1.974, 5.983, 3.546], [0.023, 5.999, 5.01], [0.002, 4.002, 6.359], [1.946, 3.977, 7.739], [1.914, 5.996, 9.002], [0.013, 6.116, 10.428], [4.001, 0.078, 0.754], [6.049, 0.029, 2.117], [5.984, 1.897, 3.68], [3.98, 1.974, 4.986], [3.972, 0.031, 6.359], [6.022, 0.015, 7.708], [6.018, 2.005, 9.116], [3.971, 1.984, 10.482], [3.872, 3.902, 0.717], [5.93, 3.982, 2.214], [6.03, 6.102, 3.646], [3.981, 6.02, 4.981], [3.998, 3.967, 6.386], [6.047, 3.978, 7.74], [6.075, 5.981, 9.024], [3.979, 5.991, 10.484]]}}, "superlattice_before_relaxing": {"cell_A": [[7.99, 0.0, 0.0], [0.0, 7.99, 0.0], [0.0, 0.0, 33.844]], "symbols": ["Ge", "Ge", "Ge", "Ge", "Ge", "Ge", "Ge", "Ge", "Ge", "Ge", "Ge", "Ge", "Ge", "Ge", "Ge", "Ge", "Ge", "Ge", "Ge", "Ge", "Ge", "Ge", "Ge", "Ge", "Ge", "Ge", "Ge", "Ge", "Ge", "Ge", "Ge", "Ge", "Ge", "Ge", "Ge", "Ge", "Ge", "Ge", "Ge", "Ge", "Ge", "Ge", "Ge", "Ge", "Ge", "Ge", "Ge", "Ge", "Si", "Ge", "Ge", "Ge", "Si", "Ge", "Si", "Si", "Sn", "Si", "Ge", "Si", "Si", "Si", "Si", "Ge", "Ge", "Ge", "Ge", "Si", "Ge", "Ge", "Si", "Ge", "Ge", "Sn", "Ge", "Ge", "Ge", "Si", "Si", "Sn", "Si", "Ge", "Ge", "Ge", "Sn", "Si", "Ge", "Si", "Ge", "Ge", "Ge", "Si", "Ge", "Sn", "Ge", "Ge"], "positions_A": [[7.99, 7.99, 0.706], [1.998, 7.99, 2.119], [1.998, 1.998, 3.531], [7.99, 1.998, 4.944], [7.99, 7.99, 6.356], [1.998, 7.99, 7.769], [1.998, 1.998, 9.181], [7.99, 1.998, 10.594], [7.99, 7.99, 12.006], [1.998, 7.99, 13.419], [1.998, 1.998, 14.831], [7.99, 1.998, 16.244], [7.99, 3.995, 0.706], [1.998, 3.995, 2.119], [1.998, 5.993, 3.531], [7.99, 5.993, 4.944], [7.99, 3.995, 6.356], [1.998, 3.995, 7.769], [1.998, 5.993, 9.181], [7.99, 5.993, 10.594], [7.99, 3.995, 12.006], [1.998, 3.995, 13.419], [1.998, 5.993, 14.831], [7.99, 5.993, 16.244], [3.995, 7.99, 0.706], [5.993, 7.99, 2.119], [5.993, 1.998, 3.531], [3.995, 1.998, 4.944], [3.995, 7.99, 6.356], [5.993, 7.99, 7.769], [5.993, 1.998, 9.181], [3.995, 1.998, 10.594], [3.995, 7.99, 12.006], [5.993, 7.99, 13.419], [5.993, 1.998, 14.831], [3.995, 1.998, 16.244], [3.995, 3.995, 0.706], [5.993, 3.995, 2.119], [5.993, 5.993, 3.531], [3.995, 5.993, 4.944], [3.995, 3.995, 6.356], [5.993, 3.995, 7.769], [5.993, 5.993, 9.181], [3.995, 5.993, 10.594], [3.995, 3.995, 12.006], [5.993, 3.995, 13.419], [5.993, 5.993, 14.831], [3.995, 5.993, 16.244], [0.005, 0.037, 17.591], [1.954, 0.022, 19.056], [2.014, 2.006, 20.528], [0.024, 1.99, 21.966], [0.022, 7.978, 23.282], [1.965, 0.015, 24.667], [1.962, 1.985, 26.046], [0.009, 1.883, 27.378], [0.101, 3.972, 17.55], [2.047, 3.974, 19.16], [1.974, 5.983, 20.496], [0.023, 5.999, 21.96], [0.002, 4.002, 23.309], [1.946, 3.977, 24.689], [1.914, 5.996, 25.952], [0.013, 6.116, 27.378], [4.001, 0.078, 17.704], [6.049, 0.029, 19.067], [5.984, 1.897, 20.63], [3.98, 1.974, 21.936], [3.972, 0.031, 23.309], [6.022, 0.015, 24.658], [6.018, 2.005, 26.066], [3.971, 1.984, 27.432], [3.872, 3.902, 17.667], [5.93, 3.982, 19.164], [6.03, 6.102, 20.596], [3.981, 6.02, 21.931], [3.998, 3.967, 23.336], [6.047, 3.978, 24.69], [6.075, 5.981, 25.974], [3.979, 5.991, 27.434], [0.005, 0.037, 28.854], [1.954, 0.022, 30.319], [2.014, 2.006, 31.79], [0.024, 1.99, 33.229], [0.101, 3.972, 28.813], [2.047, 3.974, 30.422], [1.974, 5.983, 31.759], [0.023, 5.999, 33.222], [4.001, 0.078, 28.967], [6.049, 0.029, 30.33], [5.984, 1.897, 31.893], [3.98, 1.974, 33.199], [3.872, 3.902, 28.929], [5.93, 3.982, 30.426], [6.03, 6.102, 31.859], [3.981, 6.02, 33.193]]}, "superlattice_after_relaxing": {"cell_A": [[7.99, 0.0, 0.0], [0.0, 7.99, 0.0], [0.0, 0.0, 33.844]], "symbols": ["Ge", "Ge", "Ge", "Ge", "Ge", "Ge", "Ge", "Ge", "Ge", "Ge", "Ge", "Ge", "Ge", "Ge", "Ge", "Ge", "Ge", "Ge", "Ge", "Ge", "Ge", "Ge", "Ge", "Ge", "Ge", "Ge", "Ge", "Ge", "Ge", "Ge", "Ge", "Ge", "Ge", "Ge", "Ge", "Ge", "Ge", "Ge", "Ge", "Ge", "Ge", "Ge", "Ge", "Ge", "Ge", "Ge", "Ge", "Ge", "Si", "Ge", "Ge", "Ge", "Si", "Ge", "Si", "Si", "Sn", "Si", "Ge", "Si", "Si", "Si", "Si", "Ge", "Ge", "Ge", "Ge", "Si", "Ge", "Ge", "Si", "Ge", "Ge", "Sn", "Ge", "Ge", "Ge", "Si", "Si", "Sn", "Si", "Ge", "Ge", "Ge", "Sn", "Si", "Ge", "Si", "Ge", "Ge", "Ge", "Si", "Ge", "Sn", "Ge", "Ge"], "positions_A": [[8.031, 7.95, 0.74], [1.995, 7.984, 2.187], [1.992, 2.017, 3.542], [7.987, 2.006, 4.947], [7.99, 7.989, 6.35], [1.996, 7.991, 7.768], [1.991, 2.003, 9.179], [7.982, 2.002, 10.593], [7.972, 7.99, 11.995], [2.022, 7.991, 13.333], [2.01, 1.942, 14.792], [8.005, 1.857, 16.187], [7.997, 4.038, 0.695], [2.01, 4.003, 2.105], [2.011, 5.975, 3.556], [7.988, 5.985, 4.94], [7.986, 3.997, 6.354], [1.993, 3.993, 7.761], [1.992, 5.986, 9.176], [7.982, 5.988, 10.592], [7.985, 3.994, 12.017], [1.986, 3.994, 13.442], [2.002, 6.049, 14.788], [8.005, 6.131, 16.197], [3.961, 8.017, 0.766], [6.001, 7.985, 2.118], [6.003, 2.001, 3.518], [4.002, 2.003, 4.935], [3.997, 7.996, 6.355], [5.994, 7.992, 7.768], [5.995, 2.006, 9.173], [3.998, 2.017, 10.577], [4.006, 7.989, 11.94], [5.959, 7.99, 13.398], [5.967, 1.975, 14.842], [3.964, 1.974, 16.268], [4.0, 3.974, 0.664], [5.99, 4.003, 2.102], [5.986, 5.99, 3.53], [4.004, 5.988, 4.961], [4.0, 3.989, 6.36], [5.997, 3.993, 7.762], [5.994, 5.983, 9.17], [3.998, 5.973, 10.576], [3.992, 3.995, 12.027], [5.995, 3.994, 13.447], [5.974, 6.015, 14.839], [3.963, 6.014, 16.246], [0.002, 0.005, 17.693], [1.968, -0.006, 19.105], [2.042, 2.011, 20.53], [0.023, 1.995, 21.945], [0.022, 7.988, 23.282], [1.959, 0.021, 24.676], [1.96, 1.99, 26.052], [0.01, 1.89, 27.379], [0.109, 3.988, 17.609], [2.074, 3.999, 19.182], [1.979, 5.976, 20.55], [0.024, 5.992, 21.993], [0.003, 3.992, 23.316], [1.943, 3.973, 24.696], [1.909, 5.994, 25.952], [0.014, 6.11, 27.38], [3.991, -0.014, 17.712], [6.024, -0.006, 19.11], [5.959, 1.901, 20.625], [3.982, 1.976, 21.961], [3.973, 0.034, 23.332], [6.029, 0.021, 24.667], [6.024, 2.008, 26.07], [3.975, 1.99, 27.421], [3.869, 4.007, 17.635], [5.908, 4.002, 19.174], [6.027, 6.088, 20.648], [3.983, 6.014, 21.975], [3.999, 3.962, 23.363], [6.053, 3.973, 24.698], [6.083, 5.98, 25.971], [3.983, 5.988, 27.423], [0.008, 0.04, 28.837], [1.959, 0.028, 30.285], [2.02, 1.993, 31.773], [0.033, 1.978, 33.211], [0.097, 3.971, 28.824], [2.056, 3.971, 30.416], [1.986, 5.998, 31.721], [0.032, 6.017, 33.155], [4.005, 0.083, 28.942], [6.05, 0.035, 30.299], [5.984, 1.878, 31.888], [3.977, 1.947, 33.188], [3.877, 3.901, 28.922], [5.924, 3.979, 30.437], [6.023, 6.125, 31.832], [3.978, 6.05, 33.17]]}, "run_times": ["r²SCAN+rVV10 relaxation of the 32-atom cell in our DFT code (32 atoms): 17 s on 16 vCPUs (Intel Xeon).", "HSE06 levels of the 32-atom cell in our DFT code (32 atoms): 26 s on 16 vCPUs (AMD EPYC).", "r²SCAN+rVV10 relaxation of a random cell of 256 atoms in our DFT code, 4 runs (256 atoms): 187 to 363 s each on 32 vCPUs (AMD EPYC, Intel Xeon).", "HSE06 levels of a random cell of 256 atoms in our DFT code, 4 runs (256 atoms): 21 to 23 s each on one H200."]}